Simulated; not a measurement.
{"material": "amorphous SiO₂/largely crystalline HfO₂ with an oxide layer of 50% Tb and 50% Zr", "family": "dipole layers between amorphous silica and largely crystalline hafnia", "design": {"dopant": "Zr", "codopant": "Tb", "share": 50}, "added_cations_1e14_per_cm2": {"Tb": 3.63, "Zr": 3.63}, "method": "Learned potentials made this structure. NEP89 quenched the two films, and PET-MAD relaxed them, and then, with every mass set to 25 u, melted the middle of the stack at 5000 K, held it at 3200 K for 4.5 ps, cooled it to 1400 K in 9 ps and then to 100 K, and relaxed it. r²SCAN in our DFT code at 500 eV (PAW, Γ point, dipole correction) then relaxed it for up to 12 steps, towards 0.12 eV/Å. Atoms tagged 0 stayed where the potentials put them, and those tagged 2 moved as one body. The undoped stacks' and crystalline oxides' values were calculated beforehand in our DFT code, with the same PAW files. A threshold shift is the vacuum step of a blank, which is the same stack with a layer of HfO₂, less this stack's. The learned potential is poor for open 4f shells, so it melted Y in place of Tb, and only the DFT relaxation tells the two apart. There Tb is trivalent, with its 4f electrons held in the core, so their levels are left out of the gap.", "check_against_measurements": "This method missed its check: for six elements, differences between mean shifts were 0.32 V off, where 0.25 was allowed and predicting no change gives 0.44. That supports a large change's direction, and not its size. The other quantities are unchecked. No measured shift was compared for Tb. No measured shift was compared for Zr.", "limits": "There is no silicon channel, gate metal or fixed charge, and the layer was put at the interface by hand. The potentials have no explicit long-range electrostatics. PET-MAD's energies favour large dipoles more than r²SCAN's do, so it probably exaggerates differences between layers. The slab's free faces can set its gap. The melt's height is fixed by an assumed volume for each oxide, which the added thickness mostly repeats.", "note": "This is one small glass. Its step scatters from glass to glass by 0.6 to 1.2 V, depending on the layer, so only the mean of many is a prediction. A state's shares are as our DFT code divides it among the atoms, and another division would give other shares.", "caution": "Some of these results are doubtful; see the notes after them.", "zero_of_the_shifts": "The blank only adds HfO₂ to HfO₂, which should shift nothing, yet its vacuum step lies 0.26 ± 0.05 V from that of the stack with no layer, for an unknown cause. So the zero of these shifts is unsure by about that much, and those from the blank were mostly more negative than the measured ones.", "threshold_shift_of_all_cells_V": {"mean": -0.348, "standard_error": 0.06, "cells": 125, "mean_from_the_stack_with_no_layer": -0.085}, "r2SCAN": {"vacuum_step_hafnia_less_silica_eV": -0.708, "slab_gap_eV": 3.9, "highest_filled_state_shares": {"O": 0.95, "Si": 0.0, "Hf": 0.05, "Tb": 0.0, "Zr": 0.0}, "lowest_empty_state_shares": {"O": 0.35, "Si": 0.01, "Hf": 0.05, "Tb": 0.02, "Zr": 0.57}, "threshold_shift_V": -0.675, "largest_force_left_eV_per_angstrom": 0.108, "dopants": {"Tb": {"effective_coordination_number": 5.34, "oxygen_bond_angstrom": 2.291, "share_of_its_oxygens_on_Si": 0.16, "share_of_its_oxygens_on_Hf": 0.68}, "Zr": {"effective_coordination_number": 4.83, "oxygen_bond_angstrom": 2.05, "share_of_its_oxygens_on_Si": 0.28, "share_of_its_oxygens_on_Hf": 0.56}}, "Si_O_Si_bridges": 45, "oxygens_on_one_Si": 6, "O_O_bonds": 0}, "structure_from_the_learned_potentials": {"cell_angstrom": [10.5, 10.5, 29.0], "elements": "O O O O O O O O Si O Si O O O Si O Si O O Si O Si O O Si Si Si O O O Si O O O Si O Si O O O Si O O O O O O O O Si Si Si Si O Si O O O O Si O O Si O Si O Si O O O Si Si Hf O O Hf Hf O O O O Hf O O O O O Hf O Hf O O O O Hf O O Hf O Hf O Hf O O O O O O Hf O O O O Hf Hf Hf O Hf O O Hf O O O Hf O Hf O O O Hf Hf O O Hf O Hf O O O Hf O Hf O Tb Zr O Zr O O O O O Zr O O Tb O O Tb Tb O O O O Zr", "tags": "0010101011011011001010000001111001010101011010001010001011110011101010112121222212122121111211212112121222112222121121221121221221221121111212111111111111111111111111", "positions_angstrom": [[5.346, 7.885, 5.392], [6.791, 5.822, 5.793], [6.489, 10.272, 10.18], [0.037, 2.566, 6.608], [8.804, 5.481, 12.01], [3.437, 4.273, 8.027], [6.751, 3.794, 12.177], [1.665, 0.792, 5.64], [3.82, 8.974, 11.182], [7.361, 2.078, 10.271], [1.586, 2.216, 6.402], [7.309, 5.042, 9.912], [0.539, 9.116, 10.598], [2.336, 8.826, 7.138], [7.638, 0.661, 9.457], [1.77, 3.536, 9.811], [7.77, 0.373, 6.24], [4.191, 5.452, 5.768], [6.41, 6.236, 12.499], [1.474, 7.513, 7.615], [5.158, 1.758, 12.005], [8.383, 5.905, 6.062], [7.542, 0.557, 7.836], [5.347, 9.317, 7.588], [9.937, 8.491, 5.852], [5.214, 8.133, 8.703], [2.143, 9.734, 5.777], [8.898, 9.363, 14.467], [9.849, 1.613, 14.666], [3.984, 8.536, 9.628], [10.3, 0.0, 10.959], [5.153, 6.782, 7.788], [8.458, 3.424, 7.927], [2.566, 2.37, 12.012], [2.932, 2.97, 8.842], [3.348, 0.012, 11.195], [5.375, 6.476, 6.19], [7.876, 8.576, 11.875], [8.534, 5.994, 7.687], [2.628, 8.008, 11.675], [9.028, 3.075, 6.429], [7.31, 1.347, 13.005], [9.875, 4.886, 9.684], [8.937, 9.77, 5.941], [0.593, 6.488, 11.441], [9.098, 7.178, 5.315], [3.725, 9.862, 5.336], [1.899, 6.135, 6.835], [9.049, 0.066, 9.939], [8.52, 4.809, 8.797], [6.627, 8.841, 10.94], [2.922, 4.879, 6.596], [5.168, 9.394, 5.96], [10.449, 7.977, 7.306], [10.113, 0.011, 14.149], [0.84, 8.941, 5.073], [6.479, 7.823, 9.684], [0.603, 1.372, 10.61], [10.066, 0.074, 12.534], [1.25, 2.749, 11.12], [6.382, 10.398, 5.527], [2.355, 1.893, 7.788], [1.336, 7.719, 10.711], [4.006, 2.203, 9.771], [6.748, 2.192, 11.785], [8.192, 1.866, 5.732], [3.761, 1.556, 11.248], [2.261, 3.598, 5.804], [1.65, 7.237, 9.195], [8.988, 4.465, 5.577], [10.19, 5.179, 11.251], [7.27, 5.23, 11.542], [3.923, 2.382, 23.502], [4.058, 0.529, 19.915], [2.634, 4.135, 23.872], [5.095, 7.929, 17.459], [1.258, 4.134, 22.402], [0.136, 9.384, 22.106], [7.916, 5.877, 21.912], [7.91, 9.379, 21.911], [7.422, 3.877, 15.767], [3.92, 9.382, 23.503], [9.26, 7.907, 17.016], [5.389, 5.883, 22.104], [5.074, 7.632, 23.923], [6.654, 4.121, 20.267], [2.662, 9.382, 21.92], [8.33, 2.173, 16.24], [4.146, 9.766, 17.78], [0.459, 3.972, 18.446], [9.378, 0.493, 17.049], [7.88, 7.631, 23.864], [6.909, 0.689, 20.156], [9.771, 2.279, 19.248], [1.257, 7.635, 22.404], [8.837, 4.63, 18.846], [2.629, 0.632, 23.874], [2.925, 9.188, 19.641], [3.999, 7.612, 19.049], [3.926, 5.882, 23.5], [8.922, 7.324, 19.722], [6.509, 4.134, 22.397], [4.265, 2.673, 18.439], [10.32, 7.635, 23.927], [5.076, 4.133, 23.925], [2.632, 7.635, 23.875], [1.593, 2.035, 18.164], [1.546, 3.897, 20.116], [9.168, 9.382, 23.495], [2.666, 5.886, 21.919], [0.138, 2.385, 22.106], [5.384, 9.384, 22.107], [2.436, 2.002, 15.362], [9.17, 2.383, 23.496], [5.358, 0.84, 18.336], [0.253, 0.582, 18.557], [5.072, 0.634, 23.927], [2.786, 2.196, 19.819], [7.879, 0.635, 23.86], [10.319, 0.633, 23.924], [0.083, 7.804, 18.729], [2.022, 4.06, 16.921], [7.882, 4.136, 23.873], [6.5, 7.684, 20.312], [6.502, 0.634, 22.395], [7.912, 2.391, 21.912], [7.742, 9.212, 19.87], [0.141, 5.885, 22.111], [10.323, 4.132, 23.926], [1.486, 0.588, 20.274], [1.255, 0.634, 22.402], [9.17, 5.881, 23.498], [9.587, 9.673, 19.385], [9.934, 3.541, 16.598], [6.504, 7.634, 22.394], [6.721, 6.427, 17.834], [3.845, 3.077, 16.376], [1.409, 7.857, 20.222], [6.71, 9.471, 18.06], [2.664, 2.38, 21.92], [7.424, 5.939, 19.695], [5.386, 2.384, 22.106], [7.885, 2.603, 19.746], [0.542, 6.02, 17.808], [2.936, 10.1, 15.742], [7.468, 7.851, 13.749], [4.79, 1.222, 16.393], [5.613, 1.085, 14.32], [7.203, 0.686, 15.578], [7.974, 6.249, 14.681], [1.195, 4.964, 14.564], [1.45, 9.39, 18.089], [6.535, 8.426, 15.462], [8.109, 9.432, 16.428], [7.135, 2.08, 17.966], [4.256, 10.264, 14.106], [8.614, 5.684, 16.678], [0.961, 9.975, 14.816], [4.94, 2.956, 14.521], [6.023, 4.803, 14.435], [2.315, 6.046, 16.084], [4.316, 5.036, 15.9], [0.307, 3.8, 11.912], [5.274, 8.771, 11.894], [3.616, 7.83, 16.124], [0.861, 3.174, 15.16]]}, "structure_after_r2SCAN": {"cell_angstrom": [10.5, 10.5, 29.0], "elements": "O O O O O O O O Si O Si O O O Si O Si O O Si O Si O O Si Si Si O O O Si O O O Si O Si O O O Si O O O O O O O O Si Si Si Si O Si O O O O Si O O Si O Si O Si O O O Si Si Hf O O Hf Hf O O O O Hf O O O O O Hf O Hf O O O O Hf O O Hf O Hf O Hf O O O O O O Hf O O O O Hf Hf Hf O Hf O O Hf O O O Hf O Hf O O O Hf Hf O O Hf O Hf O O O Hf O Hf O Tb Zr O Zr O O O O O Zr O O Tb O O Tb Tb O O O O Zr", "tags": "0010101011011011001010000001111001010101011010001010001011110011101010112121222212122121111211212112121222112222121121221121221221221121111212111111111111111111111111", "positions_angstrom": [[5.346, 7.885, 5.392], [6.791, 5.822, 5.793], [6.544, 10.242, 10.221], [0.037, 2.566, 6.608], [8.848, 5.509, 11.97], [3.437, 4.273, 8.027], [6.879, 3.704, 12.2], [1.665, 0.792, 5.64], [3.838, 8.957, 11.171], [7.381, 2.055, 10.232], [1.586, 2.216, 6.402], [7.317, 5.002, 9.92], [0.56, 9.038, 10.468], [2.336, 8.826, 7.138], [7.664, 0.627, 9.454], [1.771, 3.519, 9.816], [7.77, 0.373, 6.24], [4.191, 5.452, 5.768], [6.469, 6.131, 12.535], [1.474, 7.513, 7.615], [5.2, 1.748, 11.994], [8.383, 5.905, 6.062], [7.542, 0.557, 7.836], [5.347, 9.317, 7.588], [9.937, 8.491, 5.852], [5.214, 8.133, 8.703], [2.143, 9.734, 5.777], [9.178, 9.045, 14.408], [10.057, 1.314, 14.625], [3.972, 8.539, 9.605], [10.359, -0.077, 10.897], [5.153, 6.782, 7.788], [8.458, 3.424, 7.927], [2.578, 2.347, 12.014], [2.932, 2.97, 8.842], [3.386, 0.002, 11.205], [5.375, 6.476, 6.19], [7.912, 8.473, 11.849], [8.534, 5.994, 7.687], [2.638, 7.993, 11.655], [9.028, 3.075, 6.429], [7.401, 1.214, 12.914], [9.891, 4.88, 9.654], [8.937, 9.77, 5.941], [0.664, 6.421, 11.429], [9.098, 7.178, 5.315], [3.725, 9.862, 5.336], [1.899, 6.135, 6.835], [9.089, 0.048, 9.912], [8.52, 4.809, 8.797], [6.653, 8.785, 10.948], [2.922, 4.879, 6.596], [5.168, 9.394, 5.96], [10.449, 7.977, 7.306], [10.335, -0.265, 14.079], [0.84, 8.941, 5.073], [6.493, 7.818, 9.651], [0.663, 1.306, 10.584], [10.192, -0.106, 12.477], [1.261, 2.696, 11.106], [6.382, 10.398, 5.527], [2.355, 1.893, 7.788], [1.375, 7.664, 10.677], [4.008, 2.205, 9.774], [6.799, 2.117, 11.76], [8.192, 1.866, 5.732], [3.793, 1.547, 11.252], [2.261, 3.598, 5.804], [1.69, 7.164, 9.172], [8.988, 4.465, 5.577], [10.229, 5.138, 11.217], [7.312, 5.152, 11.55], [4.088, 1.923, 23.408], [4.235, 0.086, 19.862], [2.799, 3.676, 23.778], [5.286, 7.513, 17.376], [1.423, 3.675, 22.308], [0.301, 8.925, 22.012], [8.081, 5.418, 21.818], [8.075, 8.92, 21.817], [7.621, 3.544, 15.752], [4.085, 8.923, 23.409], [9.474, 7.569, 16.919], [5.554, 5.424, 22.01], [5.239, 7.173, 23.829], [6.82, 3.674, 20.175], [2.827, 8.923, 21.826], [8.527, 1.832, 16.165], [4.358, 9.35, 17.742], [0.643, 3.554, 18.399], [9.577, 0.127, 16.947], [8.045, 7.172, 23.77], [7.069, 0.244, 20.059], [9.978, 1.846, 19.165], [1.422, 7.176, 22.31], [9.017, 4.171, 18.816], [2.794, 0.173, 23.78], [3.096, 8.747, 19.546], [4.112, 7.136, 18.885], [4.091, 5.423, 23.406], [9.076, 6.894, 19.611], [6.674, 3.674, 22.303], [4.479, 2.254, 18.435], [10.486, 7.176, 23.833], [5.241, 3.674, 23.831], [2.797, 7.176, 23.781], [1.806, 1.6, 18.062], [1.726, 3.446, 20.052], [9.334, 8.923, 23.401], [2.831, 5.427, 21.825], [0.303, 1.925, 22.012], [5.55, 8.925, 22.013], [2.682, 1.693, 15.328], [9.335, 1.924, 23.402], [5.56, 0.423, 18.309], [0.451, 0.163, 18.456], [5.237, 0.174, 23.833], [2.967, 1.745, 19.753], [8.044, 0.176, 23.766], [10.484, 0.174, 23.83], [0.243, 7.415, 18.652], [2.221, 3.698, 16.919], [8.046, 3.676, 23.779], [6.654, 7.239, 20.207], [6.667, 0.175, 22.301], [8.077, 1.932, 21.818], [7.914, 8.764, 19.781], [0.306, 5.426, 22.017], [10.488, 3.672, 23.832], [1.662, 0.134, 20.173], [1.42, 0.175, 22.308], [9.335, 5.422, 23.404], [9.75, 9.265, 19.278], [10.143, 3.167, 16.548], [6.669, 7.175, 22.3], [6.939, 6.019, 17.724], [4.062, 2.743, 16.41], [1.581, 7.425, 20.126], [6.908, 9.041, 17.957], [2.829, 1.921, 21.826], [7.58, 5.492, 19.599], [5.551, 1.925, 22.012], [8.092, 2.192, 19.667], [0.656, 5.615, 17.739], [3.164, 9.761, 15.684], [7.766, 7.529, 13.674], [4.992, 0.853, 16.354], [5.794, 0.835, 14.288], [7.42, 0.345, 15.457], [8.219, 5.893, 14.631], [1.45, 4.635, 14.553], [1.636, 8.96, 17.986], [6.78, 8.08, 15.312], [8.312, 9.091, 16.348], [7.343, 1.655, 17.897], [4.423, 10.058, 14.006], [8.893, 5.317, 16.618], [1.212, 9.718, 14.682], [5.145, 2.716, 14.584], [6.187, 4.606, 14.53], [2.5, 5.73, 16.109], [4.528, 4.744, 16.057], [0.272, 3.73, 11.866], [5.283, 8.69, 11.84], [3.867, 7.5, 15.98], [1.107, 2.836, 15.134]]}, "notes_on_the_results": {"known_limit": "Where our DFT code holds a lanthanide's 4f shell in the core, it uses pslibrary's PAW files with an added f projector. That projector was set by agreement with VASP, so a repeat in VASP isn't wholly independent. "}, "run_times": ["melt and quench of 2 cells with the learned potential PET-MAD, 64 runs (166 atoms): 2,493 to 5,575 s each on 4 vCPUs (AMD EPYC, Intel Xeon).", "r²SCAN relaxation in our DFT code, 127 runs (166 atoms): 112 to 939 s each on 16 vCPUs (AMD EPYC, Intel Xeon).", "HSE06 single point in our DFT code, 4 runs (166 atoms): 434 to 899 s each on 16 vCPUs (AMD EPYC, Intel Xeon)."]}